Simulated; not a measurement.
{"formula": "Sc2GeSe4", "space_group": "Fd-3m", "property": "point defect", "of": {"defect": "As on Ge's site"}, "method": {"name": "HSE06 supercell at one k-point, with the atoms held where r²SCAN+rVV10 left them after a search in PBEsol, and corrected for its size", "program": "VASP 6.6.1, with our DFT code for the band gap and the permittivities, our DFT code for the step to the valence-band top, and pydefect 0.10.1 for the correction", "known_error": "Twenty donors' levels were 0.13 eV from measured ones on average, but the eight deeper than 0.1 eV were 0.3 off and the worst 1.2. Any check of this hybrid's levels against measurement, here or in the notes, used r²SCAN's step from the supercell's highest filled level to the valence-band top. None was repeated with the hybrid's own step, which is used here. That step is calculated in our DFT code, and is taken to be the same in VASP."}, "notes": ["Charges from +1 to −1 were calculated, in a supercell of 56 atoms whose images lie 11.3 Å apart. There, at one mean-value k-point, away from Γ, VASP relaxed 13 defect structures with PBEsol, and then, with r²SCAN+rVV10, the best at each charge that the defect held. A relaxation stops, often at its first step in the second functional, once it is predicted to gain under 4 meV more in the first or 8 meV in the second, and that gain is counted. One that runs out of steps may have up to 50 meV left. The size correction (after Kumagai and Oba) uses a static permittivity of 21.", "Only the nearest neighbours are listed, so longer bonds may be left out."], "caution": "The crystal's structure or ground state is in some doubt; see the notes after the results.", "values": {"host_band_gap_eV": 1.25, "stable_charges": [1, -1], "further_charges_may_be_stable": true, "transition_levels": [{"charges": "+1/-1", "above_valence_band_eV": 0.37, "below_conduction_band_eV": 0.87}]}, "structure": {"origin_choice": 2, "cell": {"a": 11.253}, "sites": [["Sc", "16c", 0, 0, 0], ["Ge", "8b", 0.375, 0.375, 0.375], ["Se", "32e", 0.2402, 0.2402, 0.2402]], "relaxed_in": "r²SCAN+rVV10", "starting_structure": "a calculated one from the Open Quantum Materials Database"}, "ground_state": {"method": "r²SCAN+rVV10", "program": "our DFT code", "energy_above_hull_meV_per_atom": 88, "magnetic_order": "none"}, "notes_on_the_results": {"notes": ["VASP then ran HSE06 on three of the defect's structures and on the perfect cell, with the atoms held. Those are the states that were stable in r²SCAN or might become so, and the hybrid hasn't tested any other charge. The valence-band top is the perfect cell's highest level, moved by HSE06's own step from its k-point to the true top, and the gap of 1.2 eV is HSE06's by our DFT code. The step from the perfect cell's highest filled level to the valence-band top is 0.24 eV, by two HSE06 runs in our DFT code on r²SCAN+rVV10's structures: the perfect supercell at its one k-point, and the crystal's own cell on a k-mesh. Having only one k-point shifts that level, usually downwards through the exact exchange, and counting the step from it cancels that error.", "As the Fermi level rises through the gap, the defect's charge goes from +1 to −1. (+1/−1) lies 0.37 eV above the valence-band top and 0.87 eV below the conduction-band bottom. It takes more than one electron at once, but there the charge 0 lies 0.07 eV higher, so near that a negative U isn't shown.", "Counting from the valence-band top, the study from r²SCAN+rVV10's energies, in the same gap, has (+1/−1) at 0.29 eV.", "At a charge of +1, it has 4 Se at 2.58 to 2.88 Å and 1 Ge at 2.66 Å, where Ge had 4 Se at 2.63 Å, and lies 0.4 Å off the site, and one Ge atom has moved 1.8 Å towards the defect's site. At a charge of −1, it has 3 Se at 2.55 Å and 1 Ge at 2.73 Å, where Ge had 4 Se at 2.63 Å (of which 1 Se is now 3.72 Å away), and lies 1.2 Å off the site, and one Ge atom has moved 1.0 Å towards the defect's site.", "The remaining notes are on the crystal's structure and ground state.", "Another structure of this formula, one built by analogy in space group Pnma, lies 16 meV per atom below the crystal.", "At its size, the gap in r²SCAN+rVV10 is typically 20 to 40% too narrow, by our tests, and can be under half the real one."]}, "run_times": {"this_property": ["Our DFT code, r²SCAN single point, 2 runs (14 atoms): 8 s (3×3×3 k-mesh) and 10 s (5×5×5 k-mesh) on 4 vCPUs (AMD EPYC).", "Our DFT code, r²SCAN single point with band energies, 3 runs (14 atoms, 4×4×4 k-mesh): from 12 s (bands at 15 k-points) to 16 s (bands at 33 k-points) on 4 vCPUs (AMD EPYC), summing to 42 s.", "Our DFT code, HSE06 single point with band energies (14 atoms, 4×4×4 k-mesh, bands at 2 k-points): 1.9 min on 16 vCPUs (AMD EPYC).", "Our DFT code, r²SCAN single point with band energies (14 atoms, 4×4×4 k-mesh, bands at 4 k-points): 9 s on 4 vCPUs (AMD EPYC).", "Our DFT code, r²SCAN DFPT Γ-point phonons, permittivity and Born charges with their ground state (14 atoms, 4×4×4 k-mesh, 6×6×6 k-mesh for the density and further k-points of its own for the field's response): 73 s on 16 vCPUs (AMD EPYC).", "pydefect, finite-size charge corrections, 14 runs: 2 to 3 s each on 4 vCPUs, summing to 32 s.", "Our DFT code, HSE06 single point of the perfect supercell for the step to the valence-band top (56 atoms, 1 k-point): 53 s on 16 vCPUs (Intel Xeon).", "Our DFT code, HSE06 single point with band edges for the step to the valence-band top (14 atoms, 80 k-points): 3.1 min on 16 vCPUs (Intel Xeon).", "Its runs, timed or not, include those on the perfect crystal, and the semilocal search for the defect's structures."]}}